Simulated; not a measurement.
{"formula": "Hf2Pd3Au4", "space_group": "C2/m", "property": "orbital make-up of the electronic states", "method": {"name": "r²SCAN, with Löwdin's projections of the states", "program": "our DFT code", "known_error": "In our tests on 61 crystals, our DFT code and VASP agreed within 0.05 eV on a centre and 1 point on a share nine times in ten, but another choice of orbitals often changes a share by 10 to 60% of itself, and typically moves a centre by 0.1 eV, or by 0.3 for an early metal's d and 0.7 for a metal's p."}, "notes": ["Our DFT code projects the states on free atoms' orbitals, made orthogonal by Löwdin's method, and our own script averages over energy, so counts and shares are approximate.", "A shell's centre is the mean energy of the middle 80% of its filled states, over all its element's atoms, and its marks are the means around their 10% and 90% points. Its count includes its share of the bonds, so a formally empty shell has one too.", "Energies are from the Fermi level, and states are counted down to −12 eV, or −17 for Hf 5d. A shell may have gaps between its marks, so its centre is a mean and needn't be a level. Weight in a distant band can pull a mark far out, and the centre too.", "Densities of states are of both spins, and are converged to about 5%, except beside narrow peaks and in dips. Those at the Fermi level are averaged over about 0.1 eV, so beside a steep edge they take in its tail.", "The rest of the states lies in shells that aren't named, such as most elements' outer s, or in no orbital, as between the atoms. Most metals' empty p shells aren't projected on, so their neighbours' counts and shares take in part of that weight.", "These states are calculated without spin–orbit coupling, which would split Au 5d and Hf 5d."], "structure": {"cell": {"a": 9.342, "b": 3.992, "c": 8.745, "beta": 110.97}, "sites": [["Hf", "4i", 0.3295, 0, 0.7685], ["Pd", "2a", 0, 0, 0], ["Pd", "4i", 0.3283, 0, 0.4391], ["Au", "4i", 0.0034, 0, 0.3341], ["Au", "4i", 0.3346, 0, 0.1096]], "relaxed_in": "r²SCAN", "starting_structure": "a calculated one from the Alexandria database"}, "values": {"filled_shells": {"Hf 5d": {"electrons_per_atom": 2.9, "centre_eV": -3.23, "lower_mark_eV": -6.4, "upper_mark_eV": -0.4}, "Pd 4d": {"electrons_per_atom": 9.3, "centre_eV": -3.11, "lower_mark_eV": -5.4, "upper_mark_eV": -1.7}, "Au 5d": {"electrons_per_atom": 9.6, "centre_eV": -5.05, "lower_mark_eV": -6.5, "upper_mark_eV": -2.8}}, "states_at_the_fermi_level_per_eV_per_atom": 0.29, "mean_states_per_eV_per_atom_in_ranges_from_the_fermi_level": {"−1.5 to 0 eV": 0.49, "−0.3 to 0 eV": 0.39, "0 to 0.3 eV": 0.23, "0 to 1.5 eV": 0.34}, "shares_at_the_fermi_level_percent": {"Hf 5d": 41, "Pd 4d": 18, "Au 5d": 8, "the rest": 33}, "states_at_the_fermi_level_per_eV_per_atom_of_its_element": {"Hf 5d": 0.53, "Pd 4d": 0.16, "Au 5d": 0.052}}, "ground_state": {"method": "r²SCAN", "program": "our DFT code", "energy_above_hull_meV_per_atom": 5, "magnetic_order": "none"}, "notes_on_the_results": {"notes": ["Within 1.5 eV of the Fermi level the density of states, per eV and atom and averaged over about 0.1 eV, is highest (0.66) at −1.35 eV. Within 1.5 eV of the Fermi level it is lowest (0.23) at +0.20 eV."]}, "run_times": {"this_property": ["Our DFT code, r²SCAN single point with density of states (9 atoms, 10×10×10 k-mesh, 19×19×19 k-mesh for the density of states): 2.4 min on 16 vCPUs (AMD EPYC)."]}}